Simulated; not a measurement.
{"series": "AlH(CH3)2Br*, on the clean faces of conductors", "what_changes": "the face", "about": "These values are gathered from the members' own records, and the series may have further members that aren't given here. A pair of members is compared in the methods that have both. The methods disagree on it if two put it in opposite orders, each by more than any stated margin, and it's otherwise too close to tell if one is within that margin. Signs are counted likewise. A percentage is null where the mean size is within the margin. Agreement between methods doesn't show that they're right.", "quantities": [{"quantity": "the energy of Al(solid) + HBr(g) + 2 CH4(g) → AlH(CH3)2Br* + H2(g), in eV", "methods_and_checks": ["Plane-wave PAW DFT. rev-vdW-DF2 made the structures and vibrations, from starts that learned potentials proposed, and r²SCAN+rVV10, optB88-vdW and RPBE are single points on those structures. optB88-vdW is close kin to rev-vdW-DF2, so their agreement shows little, and RPBE has no dispersion, so it binds large fragments too weakly. A star marks what is adsorbed. Each fragment is alone in its cell on a clean face, where a film that grows is crowded and rough. Energies are electronic, with no zero-point energy unless they say so. Against 9 binding energies of H, O and small molecules on Ru, Rh and Ir, derived from measurements, the mean absolute error was 0.33 eV (29% of the mean size) in rev-vdW-DF2, 0.49 (43%) in r²SCAN+rVV10, 0.33 (29%) in optB88-vdW and 0.29 (25%) in RPBE. In rev-vdW-DF2, all of them were too strong. RPBE's error is mostly that of NH₃ and two alkanes, which it binds too weakly or not at all. In rev-vdW-DF2, 7 differences between them of over 0.2 eV (0.61 on average) were 25% off, and 100% had the right sign. So rev-vdW-DF2 missed our pass mark (0.2 eV and 25%, with differences under 50% off and 85% right in sign). Trends between faces are barely tested. No measured case had a halogen, a precursor or a large ligand, or was on Mo or a compound. In all 26 whole reactions that were checked against tabulated enthalpies (of metal halides, carbonyls and RuO₄), all four methods put the way from the gaseous precursor to the film too far uphill, by a mean 1.6 to 1.9 eV a molecule (47% to 57% of the mean size). Their spread doesn't show this error, and how it's shared among the steps is unknown."], "members": [{"member": "Al₃Sc(111)", "note": "In DFT 1 of its 5 starts didn't stay whole, and the lowest of those became Al(CH3)2* + Br* + H*, so this minimum may be a high and short-lived one, whose energy is no guide to how strongly the face binds it.", "rev-vdW-DF2": -1.51, "r²SCAN+rVV10": -1.54, "optB88-vdW": -1.81, "RPBE": -0.4}, {"member": "Al₃Ta(110)", "rev-vdW-DF2": -1.38, "r²SCAN+rVV10": -1.36, "optB88-vdW": -1.72, "RPBE": -0.54}, {"member": "Al₃Ti(110)", "note": "In DFT 1 of its 5 starts didn't stay whole, and the lowest of those became AlH(CH3)2* + Br*, so this minimum may be a high and short-lived one, whose energy is no guide to how strongly the face binds it.", "rev-vdW-DF2": -1.28, "r²SCAN+rVV10": -1.39, "optB88-vdW": -1.47, "RPBE": -0.1}, {"member": "γ-TiAl(110)", "note": "It is 0.21 eV higher in rev-vdW-DF2 in the lowest pose found with no bond past the usual limit. In DFT 2 of its 7 starts didn't stay whole, and the lowest of those became Al(CH3)2Br* + H*, so this minimum may be a high and short-lived one, whose energy is no guide to how strongly the face binds it.", "rev-vdW-DF2": -1.28, "r²SCAN+rVV10": -1.48, "optB88-vdW": -1.44, "RPBE": -0.12}], "agreement": {"margin": 0.05, "all methods but RPBE": {"on_each_member's_sign": {"agree": 4, "disagree": 0}, "on_each_pair's_order": {"agree": 3, "disagree": 1, "too_close_to_tell": 2}}, "all methods": {"on_each_member's_sign": {"agree": 4, "disagree": 0}, "on_each_pair's_order": {"agree": 2, "disagree": 2, "too_close_to_tell": 2}}, "r²SCAN+rVV10 against rev-vdW-DF2": {"on_each_member's_sign": {"agree": 4, "disagree": 0}, "on_each_pair's_order": {"agree": 3, "disagree": 1, "too_close_to_tell": 2}, "mean_difference": -0.08, "mean_absolute_difference_as_percent_of_the_mean_size": 6.6, "mean_absolute_difference_in_changes_between_members_as_percent_of_their_mean_size": 93.7}, "optB88-vdW against rev-vdW-DF2": {"on_each_member's_sign": {"agree": 4, "disagree": 0}, "on_each_pair's_order": {"agree": 5, "disagree": 0, "too_close_to_tell": 1}, "mean_difference": -0.247, "mean_absolute_difference_as_percent_of_the_mean_size": 18.2, "mean_absolute_difference_in_changes_between_members_as_percent_of_their_mean_size": 82.3}, "RPBE against rev-vdW-DF2": {"on_each_member's_sign": {"agree": 4, "disagree": 0}, "on_each_pair's_order": {"agree": 4, "disagree": 1, "too_close_to_tell": 1}, "mean_difference": 1.07, "mean_absolute_difference_as_percent_of_the_mean_size": 78.7, "mean_absolute_difference_in_changes_between_members_as_percent_of_their_mean_size": 135.4}}}]}